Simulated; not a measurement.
{"formula": "HfNiIr", "space_group": "P6_3/mmc", "property": "electric field gradients and quadrupole couplings", "method": {"name": "r²SCAN", "program": "our DFT code", "known_error": "These runs use's own PAW data, which differ from the ground state's."}, "notes": ["The gradients are for atoms at rest. Vzz is the tensor's principal value of largest size. A coupling is the size of eQVzz/h, for the isotope's tabulated quadrupole moment Q (Stone, IAEA, INDC(NDS)-0833, 2021).", "Spin–orbit coupling is left out, which can move the gradients at and beside Hf and Ir. In our tests it moved some heavy elements' by next to nothing, and Bi's in Bi₂Se₃ by over half."], "caution": "Some of these results are doubtful; see the notes after them.", "values": {"sites": {"Hf": {"Vzz_1e21_V_per_m2": 10.5, "asymmetry": 0.0, "isotope": "177Hf", "quadrupole_coupling_size_MHz": 852, "highest_NQR_line_MHz": 182}, "Ni": {"Vzz_1e21_V_per_m2": 3.88, "asymmetry": 0.0, "isotope": "61Ni", "quadrupole_coupling_size_MHz": 15.2, "highest_NQR_line_MHz": 7.6}, "Ir": {"Vzz_1e21_V_per_m2": -23.5, "asymmetry": 0.0, "Vzz_axis": "along c (towards a neighbouring Ir)", "isotope": "191Ir", "quadrupole_coupling_size_MHz": 464, "highest_NQR_line_MHz": 232}}}, "structure": {"cell": {"a": 4.329, "c": 5.434}, "sites": [["Hf", "2c", "1/3", "2/3", 0.25], ["Ni", "2d", "1/3", "2/3", 0.75], ["Ir", "2a", 0, 0, 0]], "relaxed_in": "r²SCAN", "starting_structure": "a guess, made by putting other elements into another crystal's structure, and relaxing or resizing it with learned potentials"}, "ground_state": {"method": "r²SCAN", "program": "our DFT code", "energy_above_hull_meV_per_atom": 2, "magnetic_order": "none"}, "notes_on_the_results": {"notes": ["By Löwdin's projections in our DFT code, Ir's d orbitals hold 8.00 electrons, and dxy + dx²−y² − (dxz + dyz)/2 − dz² is +0.03, with z along the axis of Vzz. These counts move charge from anions to cations, so they compare only between sites with like neighbours, and to about 0.03 electron. A positive imbalance makes Vzz more positive, but uneven p orbitals, which aren't counted, often outweigh it.", "The gradient at Ir is less sure than the known error says.", "The gradient at Ni is less sure than the known error says. In our repeats of gradients over 0.3 × 10²¹ V/m² that passed our other checks, our DFT code's and VASP's sizes differed by over a quarter at 17 of 48 sites of Ni, against 4% of the sites of most other elements.", "At Hf and Ni, a coarser mesh of k-points may change the gradient by up to a quarter, or by 0.04 × 10²¹ V/m² where it is small."]}, "run_times": {"this_property": ["Our DFT code, r²SCAN single point with electric field gradients (6 atoms, 5,415 k-points): 63 s on 4 vCPUs (Intel Xeon).", "Our DFT code, r²SCAN single point with electric field gradients on a coarser k-mesh as a check (6 atoms, 2,700 k-points): 52 s on 4 vCPUs (Intel Xeon).", "Our DFT code, r²SCAN single point (6 atoms, 1,296 k-points): 18 s on 4 vCPUs (AMD EPYC).", "Together these used 8.9 vCPU-minutes."]}}